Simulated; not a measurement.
{"formula": "ScZn2In", "space_group": "Amm2", "property": "plasma frequency and Fermi velocity", "method": {"name": "r²SCAN", "program": "The DFT code and BoltzTraP2 26.3.1", "known_error": "In our tests on 28 metals, its plasma frequencies missed the measured ones by 13% in the median and were mostly too high, most of all in the magnets Fe and FeSn, at 1.7 and 2.6 times the measured."}, "notes": ["BoltzTraP2 interpolated the bands from 257 irreducible k-points. The sums over the Fermi surface are at 300 K, without spin–orbit coupling. The plasma frequency is Drude's, unscreened. All electrons are taken to have one mean free path λ, which isn't calculated. Correlations that make electrons heavier are left out."], "caution": "The crystal's structure or ground state is in some doubt; see the notes after the results.", "values": {"plasma_frequency_eV": 4.61, "rms_fermi_velocity_1e5_m_per_s": 6.77, "resistivity_times_mean_free_path_1e-16_ohm_m2": 16.3, "lowest_plasma_frequency_eV": 3.91, "highest_plasma_frequency_eV": 5.32, "resistivity_times_mean_free_path_along_best_axis_1e-16_ohm_m2": 13.1, "resistivity_times_mean_free_path_along_worst_axis_1e-16_ohm_m2": 22.0}, "structure": {"cell": {"a": 4.475, "b": 6.513, "c": 10.091}, "sites": [["Sc", "2a", 0, 0, 0], ["Sc", "2b", 0.5, 0, 0.2893], ["Zn", "2a", 0, 0, 0.4538], ["Zn", "2b", 0.5, 0, 0.8169], ["Zn", "4d", 0, 0.2132, 0.7458], ["In", "4e", 0.5, 0.2229, 0.557]], "relaxed_in": "r²SCAN", "starting_structure": "a calculated one from the Open Quantum Materials Database"}, "ground_state": {"method": "r²SCAN", "program": "dft", "energy_above_hull_meV_per_atom": 77, "magnetic_order": "none"}, "notes_on_the_results": {"notes": ["The plasma frequency is 5.32 eV along c, 4.48 along a and 3.91 along b, with a root mean square of 4.61. On their own k-mesh, these sums have 0.33 states per eV and atom at the Fermi level.", "The resistivity times λ is 13.1 × 10⁻¹⁶ Ω m² along c, 16.0 along a and 22.0 along b, with a harmonic mean of 16.3.", "The remaining notes are on the crystal's structure and ground state.", "The crystal's relaxation moved far from the starting structure."]}, "run_times": {"this_property": ["r²SCAN single point with band energies (8 atoms, 288 k-points, bands at 105 k-points): 30 s on 4 vCPUs (Intel Xeon).", "r²SCAN single point with band energies, 2 runs (8 atoms, 288 k-points): 17 s (bands at 257 k-points) and 23 s (bands at 320 k-points) on 16 vCPUs (Intel Xeon).", "BoltzTraP2, band interpolation and Boltzmann transport, 2 runs (8 atoms, 5 bands): 5 s (105 irreducible k-points) and 6 s (257 irreducible k-points) on 4 vCPUs (AMD EPYC).", "Together these used 13 vCPU-minutes."]}}